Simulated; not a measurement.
{"formula": "Ni2CoTe2", "space_group": "Ibam", "property": "magnetic ground state among collinear orders", "method": {"name": "r²SCAN", "program": "dft", "known_error": "On metals of V to Ni other than oxides and halides in our tests, it told rightly whether a magnet has a net moment or is an antiferromagnet in 82 of 96, made strong magnets' net moments 14% too large on average, and gave moments to 13 of 22 that have no magnetic order. Its competing phases and elements may have used any of our builds. Put on one zero, their energies agreed within 0.13 meV per atom in nine of ten, but about one magnetic run in fifty ended in another state."}, "notes": ["The values leave out spin–orbit coupling."], "values": {"magnetic_order": "none", "kind_of_order_is_decided_in_this_method": true, "net_moment_μB_per_formula_unit": 0.0}, "structure": {"cell": {"a": 5.989, "b": 10.437, "c": 5.179}, "sites": [["Ni", "8j", 0.1532, 0.3934, 0], ["Co", "4a", 0, 0, 0.25], ["Te", "8j", 0.2436, 0.1432, 0]], "relaxed_in": "r²SCAN", "starting_structure": "a calculated one from the Alexandria database"}, "ground_state": {"method": "r²SCAN", "program": "dft", "energy_above_hull_meV_per_atom": 145}, "notes_on_the_results": {"notes": ["No lower state came from starting with parallel or opposed spins."]}}